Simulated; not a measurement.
{"formula": "SmTe", "space_group": "Fm-3m", "property": "relaxed structure and ground state", "method": {"name": "r²SCAN+U (U = 5 eV on Sm)", "program": "dft", "in_general": "The crystal is relaxed with density functional theory in a plane-wave PAW code, using r²SCAN+U, with spin. That is r²SCAN, a meta-GGA functional, with Dudarev's U of 5 eV on Sm, 5 eV on Tb and 5 eV on Tm. DFT starts from a learned potential's guess (PET-MAD or PET-OMat) where that lies near the starting structure, and from the starting structure too where the guess goes far. A few collinear magnetic orders are tried wherever a moment survives, and the relaxation keeps the starting symmetry unless such an order, or an order of the orbitals, lowers it. All this is at 0 K, for perfectly ordered crystals, without zero-point energy, spin–orbit coupling or long-range dispersion forces.", "caveats": ["The formation energy may be measured from another state of elemental Sm than the real one, which is trivalent (Temmerman et al., arXiv:cond-mat/0610263). With 4f in the valence, our tests mostly made that metal partly or wholly divalent.", "Sm's 4f electrons are in the valence, without spin–orbit coupling or multiplets, so its moment is a spin moment alone. The real Sm²⁺ ion has no moment in its ground state, since its orbital moment cancels its spin. So the magnetic order here isn't real, though in our tests with r²SCAN+U it moved the gap by 0.5 eV.", "Spin–orbit coupling, which is left out, may narrow this gap. In our tests on 257 tellurides, pooled over methods from PBE and r²SCAN to hybrids and G₀W₀, it took 0.2 eV off the gap in the median, and up to 0.6.", "The U of 5 eV was chosen here among published values, partly by the measured gaps of the lanthanides' sesquioxides, of which this crystal isn't one.", "Its ground states have the 4f electrons of Sm in the valence, without multiplets, so a moment is a spin moment alone. The real Sm²⁺ ion has no moment in its ground state, since its orbital moment cancels its spin. So the magnetic order here isn't real, though in our tests with r²SCAN+U it moved the gap by 0.5 eV."]}, "notes": ["Sm's 4f electrons are in the valence, without spin–orbit coupling or multiplets, so its moment is a spin moment alone. The real Sm²⁺ ion has no moment in its ground state, since its orbital moment cancels its spin. So the magnetic order here isn't real, though in our tests with r²SCAN+U it moved the gap by 0.5 eV.", "The formation energy may be measured from another state of elemental Sm than the real one, which is trivalent (Temmerman et al., arXiv:cond-mat/0610263). With 4f in the valence, our tests mostly made that metal partly or wholly divalent."], "caution": "Some of these results are doubtful; see the notes after them.", "values": {"volume_Å3_per_atom": 36.76, "density_g_per_cm3": 6.28, "formation_energy_eV_per_atom": -2.005, "band_gap_eV": 1.04, "least_direct_gap_eV": 1.49, "magnetic_order": "antiferromagnetic", "net_spin_moment_μB_per_formula_unit": 0.0, "largest_atomic_spin_moment_μB": 5.95}, "structure": {"cell": {"a": 6.65}, "sites": [["Sm", "4a", 0, 0, 0], ["Te", "4b", 0.5, 0.5, 0.5]], "relaxed_in": "r²SCAN+U (U = 5 eV on Sm)", "starting_structure": "a measured one from the Crystallography Open Database", "before_relaxation": {"space_group": "Fm-3m", "cell": {"a": 6.58}, "sites": [["Sm", "4a", 0, 0, 0], ["Te", "4b", 0.5, 0.5, 0.5]]}}, "measured": ["Measured at an unlisted temperature: a = 6.580 Å (Miller et al., Proceedings of the Conference of Rare Earth Research, 2nd, Colorado, page 233, 1962; COD 1541234). The relaxed volume is 3.2% larger."], "notes_on_the_results": {"notes": ["Relaxed SmTe: space group Fm-3m, 2 atoms in the primitive cell, 36.76 Å³ per atom, 6.28 g/cm³", "Neighbours: Sm has 6 Te at 3.32 Å [SmTe₆ octahedron]. Te has 6 Sm at 3.32 Å.", "DFT ends in this structure both from the starting structure and from a learned potential's guess.", "Formation energy: −2.005 eV per atom, from rhombohedral Sm (space group R-3m, ferrimagnetic in r²SCAN+U) and trigonal Te (space group P3_121).", "Magnetism: antiferromagnetic, with no net moment. Spins are opposed in half of the Sm–Sm pairs at 4.70 Å and in all at 6.65 Å. The spins form alternating (111) layers, 3.8 Å apart. The pairs that Te bridges at over 140° are Sm–Te–Sm at 6.65 Å (180°), all opposed. The moments within atomic spheres, whose radii are about 0.4 of each atom's shortest bond and so grow with it, are Sm ±5.95 μB.", "This is the lowest state found from four collinear starts. On the structure relaxed from parallel spins, rougher runs with fewer k-points give the states these energies in meV per Sm, by the share of Sm–Sm pairs that are opposed: this order (half at 4.70 Å and all at 6.65 Å), −3.0; parallel, 0; 2/3 at 4.70 Å and 1/3 at 6.65 Å, +2.7; 2/3 at 4.70 Å and none at 6.65 Å, +4.8. With each relaxed and with the full k-points, this state lies 2.8 meV per Sm below parallel spins.", "Occupations of the f shells' natural orbitals, out of 1 for each spin, with U = 5 eV on Sm: Sm, majority 1.00 × 3, 0.99 × 3, 0.00 and minority 0.00 × 7.", "These electrons may settle in several states, and this is the lowest that a search found in this cell.", "Band gap (r²SCAN+U): 1.04 eV, indirect. The least direct gap is 1.49 eV. That is in the zone of the magnetic cell, which is twice as large as the crystal's primitive cell and folds its bands. Spin–orbit coupling, which is left out, may narrow this gap. In our tests on 257 tellurides, pooled over methods from PBE and r²SCAN to hybrids and G₀W₀, it took 0.2 eV off the gap in the median, and up to 0.6."]}, "run_times": {"this_calculation": ["The learned potential PET-OMat, first guess at the structure, which DFT may not use (2 atoms): 9 s on 4 vCPUs (AMD EPYC).", "r²SCAN+U single point, 13 runs (spin-polarised): from 3 s (2 atoms, 6×6×6 k-mesh) to 18 s (8 atoms, 64 k-points, light settings) on 4 vCPUs (AMD EPYC), summing to 71 s.", "r²SCAN+U search for the lowest filling of the orbitals, 3 runs (spin-polarised, light settings): from 2 s (4 atoms, 25 k-points) to 3 s (2 atoms, 4×4×4 k-mesh) on 4 vCPUs (AMD EPYC), summing to 8 s.", "r²SCAN+U relaxation, 5 runs (spin-polarised): from 5 s (2 atoms, 5×5×5 k-mesh, 3 steps) to 37 s (2 atoms, 12×12×12 k-mesh, 8 steps) on 4 vCPUs (AMD EPYC), summing to 74 s.", "r²SCAN+U single point with band energies, 2 runs (4 atoms, 256 k-points, spin-polarised): 7 s (bands at 9 k-points) and 10 s (bands at 48 k-points) on 4 vCPUs (AMD EPYC).", "Together these used 12 vCPU-minutes."]}}